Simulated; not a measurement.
{"reaction": "[GeF₂(OH)₄]²⁻ + HF ⇌ [GeF₃(OH)₃]²⁻ + H₂O", "what": "Exchange of hydroxide, oxide or water for HF, to give Ge(IV) with 3 × fluoride, at a net charge of −2", "ligand": {"name": "fluoride", "as_a_neutral_molecule": "HF", "SMILES_without_its_movable_protons,_and_with_its_donors_numbered": "[F-:1]"}, "about": "An equilibrium in water at 25 °C and infinite dilution, of the sort that decides what wet etches, cleans and polishes dissolve and keep in solution. A complex here has one central atom, and is given in its lowest form found, with whatever number of bound waters that has. Ions and ligands are crossed to fill series, so many of these species would really precipitate, polymerise or react further, or form too slowly to be seen, and none of that is considered.", "series": ["Exchange of hydroxide, oxide or water for HF, to give M(IV) with 3 × fluoride, at a net charge of −2", "Exchange of hydroxide, oxide or water for L, with a charge of 0, to give Ge(IV) with 3 × L, at a net charge of −2", "Exchange of hydroxide, oxide or water for HF, to give Ge(IV) with n × fluoride, at a net charge of −2", "Exchange of hydroxide, oxide or water for HF, to give Ge(IV) with 3 × fluoride, at a net charge of q"], "method": {"solvent": "There are two models of the water, both inside a continuum. The fuller one gives each solute 12 explicit outer waters, beyond any that are bound to its centre. The other has no outer waters. The continuum has no hydrogen bonds, and hydrates small or highly charged ions too weakly, so without outer waters a reaction that neutralises charge is often too favourable by many powers of ten.", "structures": "The learned potential OrbMol-v2, with a cheap continuum and corrections from DFT, searched the number of bound waters, the donors, the protons' places, the shape and the conformation. The lowest forms were then relaxed in B3LYP-D4 by PySCF, in C-PCM water with SMD's radii, with def2-SVP on H to F, def2-TZVP on heavier atoms (less the main groups' f functions), and diffuse functions on N, chalcogens and halogens. They were ranked by their free energy in ωB97M-V, the main method, less 8 kJ/mol for each bound water, which is our estimate of its gain from outer waters. The lowest was given outer waters, as were any close second and any likely form with one or two more bound waters, which may last only among outer ones. The lowest of those was then taken, by that method and the potential's vibrations, or by DFT's own where those were in doubt. It's used in every method. The model with no outer waters uses the form from which that cluster was begun, which needn't be its own lowest. Except under its clusters, a species is described below as it is with no outer waters.", "outer_waters": "The learned potential searched about 250 arrangements of the outer waters on that form, and B3LYP-D4 relaxed the whole of the likeliest cluster in which the solute keeps its protons and ligands. Its vibrations are from one-sided differences of DFT's forces, less the potential's estimate of their anharmonic error. A solute X has the chemical potential of X(H₂O)₁₂, less that of (H₂O)₁₂ at a twelfth of the liquid's concentration. One minimum so stands for the liquid's many arrangements. Bound waters may come off as it relaxes, which leaves more than 12 outer ones, and those further ones are subtracted at water's own chemical potential. The solute's conformation isn't searched again among the waters, so it may keep an inner hydrogen bond that they would really open. A free ligand, or an ion with only water's ligands, usually has the mean of two or three independent searches. Any CCSD(T) value with outer waters is ωB97M-V's, plus what CCSD(T) changes in the reaction without them, in which each proton is for this counted as H₃O⁺ less H₂O. There is none if a species has another form among the waters.", "free_energies": "All methods share the terms for nuclear motion: a rigid rotor with B3LYP-D4's unscaled harmonic vibrations, from differences of its forces, with Grimme's free-rotor entropy for modes under about 100 cm⁻¹. Small imaginary wavenumbers, which waters' nearly free turns often give, count as real. The terms include the spin's multiplicity and the symmetry number, which for a complex and its clusters is that of its donors on the nearest ideal polyhedron, halved if it's chiral and its ligand isn't. A linear complex has the whole molecule's, if that is larger. Other forms, conformers and orbital degeneracy aren't counted. Solutes are at 1 mol/L, and water is the pure liquid.", "energies": "Final energies are single points by PySCF, in the def2-TZVPD basis with density fitting, in SMD's continuum of water at 25 °C, with SMD18's radii for Br and I and at least 2 Å for each metal. Elements past Kr have def2's scalar-relativistic core potentials, and there is no other relativity, no spin–orbit coupling and no counterpoise correction. The second continuum is C-PCM, with 1.2 times the van der Waals radii (1.32 Å for H, and at least 2.4 Å for metals) and no surface tensions. The values in a vacuum are on the same structures. There most ions with two or more negative charges don't bind their last electrons, which only the basis holds in. CCSD(T) is a composite estimate of its basis limit in a vacuum, with ωB97M-V's solvation energy added: Hartree–Fock in quadruple zeta, MP2's correlation extrapolated from triple and quadruple zeta (both by PySCF), and Psi4's DLPNO-CCSD(T) less its local MP2 in triple zeta, with its normal cut-offs, but for a tight one on pairs and looser ones on triples. The bases are jun-cc-pV(n+d)Z for H, B to F and Al to Cl, cc-pwCVnZ for the d block, and aug-cc-pwCVnZ less its highest diffuse shell for the heavier p block, with core potentials from Cu on. The d block's outer cores and the heavier p block's d shells are correlated, and other cores are frozen. On 14 small reactions of ours, the local approximation was 0.014 eV (0.6% of their mean size) from canonical CCSD(T) on average, and at most 0.04 eV (3%), and bound every complex a little too weakly.", "water": "With outer waters, a water molecule's chemical potential is the step from (H₂O)₁₂ to (H₂O)₁₃, by the means of about 16 searches of each. Without them, it's that of one molecule in the continuum, at 55.34 mol/L.", "properties": "Charges, spins and Wiberg's bond orders are of ωB97M-V's orbitals in SMD, in intrinsic atomic orbitals that are built on the free atoms' Hartree–Fock orbitals. The frontier levels are that calculation's too, where the lowest empty one is often a diffuse state, and the dipole is about the centre of mass.", "tests": "Of 464 species that were searched again with twice the starts, 13 came out over 14 kJ/mol lower with outer waters, which is 2.5 powers of ten in a constant, and 13 as much higher. The largest fall was 25 kJ/mol. Of 925 searches of outer waters on ions that had several, 1 ended over 25 kJ/mol above their middle one, or the lower of two. Such a stray is left out, but wouldn't be noticed in a complex with a ligand, which nearly always has only one. In 189 reactions with no outer waters, ωB97M-V/def2-QZVPPD was 2.9 kJ/mol from the main method on average (4.2% of their free energies' mean size). In 189 reactions with no outer waters, ωB97M-V by Psi4 was 0.9 kJ/mol from the main method on average (1.3% of their free energies' mean size).", "runs": "The runs below include those on rival forms, whose warnings needn't apply to the forms that are used."}, "results": [{"model": "with 12 outer waters", "equation": "[GeF₂(OH)₄]²⁻ + HF ⇌ [GeF₃(OH)₃]²⁻ + H₂O", "known_error": "We found too few measured constants of this sort to check it. As a rough guide, this is the check of our binding constants. Against 553 binding constants that were measured, or follow from measured constants, ωB97M-V's values with 12 outer waters were 2.5 powers of ten off on average (50% of their mean size), with a mean error of +1.8.", "scatter": "Independent searches of one solute's outer waters scatter by about 6 kJ/mol, which here is a standard deviation of about 1.5 in the value.", "log₁₀ K of exchange": {"ωB97M-V": 7.0, "PBE0-D3(BJ)": 5.8, "r²SCAN-D4": 5.9, "CCSD(T)": 6.6}, "agreement": "The 4 methods agree in sign, and span 1.2, or 17% of ωB97M-V's value. They share the structures and the model of the water, whose errors aren't in that spread."}, {"model": "with no outer waters", "equation": "[GeF₂(OH)₄]²⁻ + HF ⇌ [GeF₃(OH)₃]²⁻ + H₂O", "known_error": "We found too few measured constants of this sort to check it. As a rough guide, this is the check of our binding constants. Against 553 binding constants that were measured, or follow from measured constants, ωB97M-V's values with no outer waters were 9.3 powers of ten off on average (185% of their mean size), with a mean error of +9.3.", "log₁₀ K of exchange": {"ωB97M-V": 10.6, "PBE0-D3(BJ)": 10.4, "r²SCAN-D4": 10.9, "LC-ωPBE-D3(BJ)": 10.9, "CCSD(T)": 10.2}, "agreement": "The 5 methods agree in sign, and span 0.7, or 7% of ωB97M-V's value. They share the structures and the model of the water, whose errors aren't in that spread.", "in_another_continuum": {"ωB97M-V in C-PCM": 11.5}}], "free_energy's_parts_kJ_per_mol": {"ωB97M-V energy in a vacuum": -76.7, "ωB97M-V SMD solvation": 5.7, "B3LYP-D4 nuclear motion, with spin and symmetry": 10.7, "total with no outer waters": -60.4, "ωB97M-V change to the model with outer waters": 20.4, "total with 12 outer waters": -40.0}, "species": [{"species": "[GeF₂(OH)₄]²⁻", "spin": "singlet", "coordination_number": 6, "shape": "octahedral", "opposite_each_other": ["F and OH", "F and OH", "OH and OH"], "bonds_to_the_centre": [{"donor": "F", "B3LYP-D4_lengths_Å": [1.88, 1.893], "ωB97M-V_bond_orders": [0.46, 0.45]}, {"donor": "OH", "B3LYP-D4_lengths_Å": [1.89, 1.901, 1.903, 1.905], "ωB97M-V_bond_orders": [0.58, 0.57, 0.56, 0.56]}], "ωB97M-V_charges_e": {"Ge": 1.72, "F, on average": -0.68, "OH, on average": -0.59}, "most_positive_proton": {"on": "O", "ωB97M-V_charge_e": 0.375, "B3LYP-D4_bond_length_Å": 0.968}, "ωB97M-V_levels_eV": {"highest filled": -9.998, "lowest empty": 0.857}, "ωB97M-V_dipole_D": 5.69, "ωB97M-V_SMD_solvation_energy_kJ_per_mol": -936.2, "CCSD_T1_diagnostic": 0.0147, "B3LYP-D4_zero_point_energy_kJ_per_mol": 149.0, "symmetry_number": 2, "searched": {"relaxations by the learned potential": 264, "constitutions ranked by DFT": 7, "forms that DFT began to relax": 6}, "its_clusters_with_outer_waters": [{"hydrogen_bonds_given_to_the_outer_waters": 4, "hydrogen_bonds_taken_from_them": 9, "ωB97M-V_charge_on_them_e": -0.59, "B3LYP-D4_bonds_to_the_centre_Å": {"F": [1.881, 1.895], "OH": [1.874, 1.9, 1.902, 1.905]}, "ωB97M-V_chemical_potential_less_that_with_no_outer_waters_kJ_per_mol": -24.6}]}, {"species": "HF", "spin": "singlet", "most_positive_proton": {"on": "F", "ωB97M-V_charge_e": 0.511, "B3LYP-D4_bond_length_Å": 0.936}, "ωB97M-V_most_negative_donor's_charge_e": -0.51, "ωB97M-V_levels_eV": {"highest filled": -14.327, "lowest empty": 2.126}, "ωB97M-V_dipole_D": 2.17, "ωB97M-V_SMD_solvation_energy_kJ_per_mol": -17.9, "CCSD_T1_diagnostic": 0.01, "B3LYP-D4_zero_point_energy_kJ_per_mol": 23.4, "symmetry_number": 1, "searched": {"relaxations by the learned potential": 88, "constitutions ranked by DFT": 1, "forms that DFT began to relax": 1}, "its_clusters_with_outer_waters": [{"hydrogen_bonds_given_to_the_outer_waters": 1, "hydrogen_bonds_taken_from_them": 2, "ωB97M-V_charge_on_them_e": 0.17, "ωB97M-V_chemical_potential_less_that_with_no_outer_waters_kJ_per_mol": -12.1}, {"hydrogen_bonds_given_to_the_outer_waters": 1, "hydrogen_bonds_taken_from_them": 1, "ωB97M-V_charge_on_them_e": 0.16, "ωB97M-V_chemical_potential_less_that_with_no_outer_waters_kJ_per_mol": -9.1}, {"hydrogen_bonds_given_to_the_outer_waters": 1, "hydrogen_bonds_taken_from_them": 2, "ωB97M-V_charge_on_them_e": 0.17, "ωB97M-V_chemical_potential_less_that_with_no_outer_waters_kJ_per_mol": -8.6}]}, {"species": "[GeF₃(OH)₃]²⁻", "spin": "singlet", "coordination_number": 6, "shape": "octahedral", "opposite_each_other": ["F and F", "F and OH", "OH and OH"], "bonds_to_the_centre": [{"donor": "F", "B3LYP-D4_lengths_Å": [1.874, 1.876, 1.893], "ωB97M-V_bond_orders": [0.47, 0.46, 0.45]}, {"donor": "OH", "B3LYP-D4_lengths_Å": [1.874, 1.883, 1.888], "ωB97M-V_bond_orders": [0.61, 0.6, 0.58]}], "ωB97M-V_charges_e": {"Ge": 1.76, "F, on average": -0.68, "OH, on average": -0.57}, "most_positive_proton": {"on": "O", "ωB97M-V_charge_e": 0.379, "B3LYP-D4_bond_length_Å": 0.968}, "ωB97M-V_levels_eV": {"highest filled": -10.192, "lowest empty": 0.874}, "ωB97M-V_dipole_D": 3.84, "ωB97M-V_SMD_solvation_energy_kJ_per_mol": -917.7, "CCSD_T1_diagnostic": 0.0142, "B3LYP-D4_zero_point_energy_kJ_per_mol": 120.3, "symmetry_number": 2, "searched": {"relaxations by the learned potential": 352, "constitutions ranked by DFT": 4, "forms that DFT began to relax": 9}, "B3LYP-D4_harmonic_wavenumbers_cm⁻¹": "170 191 194 197 234 261 288 299 303 312 312 325 401 424 476 517 560 568 863 891 901 3808 3810 3812", "B3LYP-D4_atoms_Å": "Ge 0.000 0.000 0.000; F -0.023 0.912 -1.637; F -1.271 1.225 0.638; F 1.380 -1.084 -0.709; O 1.324 1.165 0.662; O -0.065 -1.009 1.594; O -1.325 -1.106 -0.729; H 2.179 0.823 0.362; H 0.573 -0.627 2.214; H -1.567 -1.760 -0.059", "its_clusters_with_outer_waters": [{"hydrogen_bonds_given_to_the_outer_waters": 3, "hydrogen_bonds_taken_from_them": 8, "ωB97M-V_charge_on_them_e": -0.47, "B3LYP-D4_bonds_to_the_centre_Å": {"F": [1.872, 1.878, 1.89], "OH": [1.859, 1.875, 1.888]}, "ωB97M-V_chemical_potential_less_that_with_no_outer_waters_kJ_per_mol": -23.2}], "the_first_cluster's_B3LYP-D4_atoms_Å": "Ge 0.000 0.000 0.000; F 0.846 0.143 -1.664; F -1.165 1.380 -0.518; F 1.219 -1.370 0.460; O 1.218 1.267 0.652; O -0.884 -0.129 1.630; O -1.115 -1.273 -0.838; H 1.961 1.401 0.021; H -0.291 -0.447 2.345; H -1.670 -1.710 -0.166; O -2.800 -1.986 1.516; H -2.146 -1.246 1.652; H -3.647 -1.545 1.351; O 0.306 3.647 1.547; H 0.637 2.775 1.202; H 1.076 4.048 1.975; O 3.499 1.708 -0.935; H 4.247 1.771 -0.322; H 3.692 0.913 -1.491; O -2.849 -0.908 -2.872; H -3.670 -1.370 -2.649; H -2.241 -1.035 -2.090; O 3.940 -0.481 -2.547; H 3.456 -1.279 -2.203; H 4.868 -0.753 -2.606; O 2.537 0.842 2.930; H 2.506 1.681 3.412; H 2.038 1.013 2.079; O 0.730 -1.002 3.804; H 1.426 -0.325 3.607; H 0.309 -0.697 4.622; O 0.067 -2.949 -2.681; H -0.162 -2.477 -3.512; H -0.355 -2.392 -1.979; O 2.554 -2.591 -1.529; H 1.758 -2.773 -2.084; H 2.156 -2.156 -0.742; O -0.919 -1.398 -4.838; H -0.466 -0.535 -4.688; H -1.723 -1.314 -4.279; O -2.306 1.824 -2.925; H -2.679 0.921 -3.024; H -1.888 1.774 -2.036; O 0.151 1.074 -4.084; H -0.719 1.456 -3.827; H 0.494 0.746 -3.223"}], "run_times": ["a search by a learned potential (OrbMol-v2, with a cheap continuum), with single points by B3LYP-D4 in C-PCM water in PySCF, 4 runs (2 to 11 atoms): 18 to 77 s each on 8 vCPUs (AMD EPYC).", "relaxation of the likeliest forms by B3LYP-D4 in C-PCM water, in PySCF (11 atoms): 160 s on 8 vCPUs (AMD EPYC).", "a search by a learned potential (OrbMol-v2, with a cheap continuum), with single points and forces by B3LYP-D4 in C-PCM water in PySCF, 2 runs (10 to 11 atoms): 69 to 88 s each on 8 vCPUs (AMD EPYC, Intel Xeon).", "relaxation of the likeliest forms by B3LYP-D4 in C-PCM water, in PySCF, 3 runs (2 to 10 atoms): 16 to 189 s each on 4 vCPUs (AMD EPYC).", "vibrations by B3LYP-D4 in C-PCM water, in PySCF, 4 runs (2 to 11 atoms): 5 to 258 s each on 4 vCPUs (AMD EPYC, Intel Xeon).", "def2-TZVPD single points in PySCF, in four functionals in SMD water, and in ωB97M-V also in C-PCM and a vacuum, 10 runs (2 to 11 atoms): 9 to 238 s each on 4 vCPUs (AMD EPYC, Intel Xeon).", "a search of outer waters by a learned potential (OrbMol-v2, with a cheap continuum), 5 runs (38 to 47 atoms): 374 to 880 s each on 32 vCPUs (AMD EPYC, Intel Xeon).", "relaxation with outer waters by B3LYP-D4 in C-PCM water, in PySCF, 5 runs (38 to 47 atoms): 313 to 933 s each on 16 vCPUs (AMD EPYC, Intel Xeon).", "vibrations with outer waters by B3LYP-D4 in C-PCM water, in PySCF, 7 runs (38 to 47 atoms): 856 to 1,350 s each on 32 vCPUs (AMD EPYC).", "def2-TZVPD single points in PySCF, in three functionals in SMD water, 2 runs (46 to 47 atoms): 794 to 831 s each on 16 vCPUs (Intel Xeon).", "def2-TZVPD single points in PySCF, in three functionals in SMD water, 3 runs (38 atoms): 551 to 857 s each on 8 vCPUs (AMD EPYC, Intel Xeon)."]}